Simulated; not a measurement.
{"formula": "KCa2Br5", "space_group": "Immm", "property": "relaxed structure and formation energy", "method": {"name": "r²SCAN+rVV10", "program": "dft"}, "notes": ["A learned potential took the relaxation's first steps, and DFT finished it. No distortion of lower symmetry was looked for, except any that an order of spins or orbitals brings, so the crystal may be unstable against one.", "The hull is built from a list of measured and predicted phases of these elements, in the same method. Most of those were relaxed by a learned potential and then loosely by DFT, which in a few left the potential's cell as it was.", "A label such as Br1 counts that element's sites, in the structure's order.", "The formation energy is relative to bcc K, fcc Ca and solid Br₂.", "Our list of phases has no other structure of this formula, so none was compared.", "The gap of a halide in r²SCAN+rVV10 is typically 25 to 35% too narrow, by our tests."], "structure": {"cell": {"a": 4.36, "b": 7.382, "c": 15.24}, "sites": [["K", "2a", 0, 0, 0], ["Ca", "4j", 0.5, 0, 0.3145], ["Br", "2d", 0.5, 0, 0.5], ["Br", "8l", 0, 0.2641, 0.347]], "relaxed_in": "r²SCAN+rVV10", "before_relaxation": {"source": "a calculated one from the Alexandria database", "space_group": "Immm", "cell": {"a": 4.483, "b": 7.455, "c": 15.564}, "sites": [["K", "2a", 0, 0, 0], ["Ca", "4j", 0.5, 0, 0.3153], ["Br", "2d", 0.5, 0, 0.5], ["Br", "8l", 0, 0.2618, 0.3444]]}}, "values": {"formation_energy_eV_per_atom": -2.19, "energy_above_hull_meV_per_atom": 50, "cohesive_energy_eV_per_atom": 3.79, "band_gap_eV": 4.33, "gap_is_direct": true, "least_direct_gap_eV": 4.33, "density_g_per_cm3": 3.51, "volume_Å3_per_atom": 30.66, "magnetic_order": "none", "dimensions_of_bonding": 3, "is_polar": false, "nearest_neighbours_Å": {"Ca–Br": 2.83, "K–Br": 3.64}, "neighbours": {"K": "10 Br (8 at 3.64 and 2 at 3.69 Å)", "Ca": "7 Br (1 at 2.83, 4 at 2.97 and 2 at 3.01 Å)", "Br1": "2 Ca at 2.83 Å (180° apart) and 2 K at 3.69 Å", "Br2": "3 Ca (2 at 2.97 and 1 at 3.01 Å) and 2 K at 3.64 Å"}, "lowest_mixture_of_other_formulas": [{"formula": "KCaBr3", "space_group": "Cmcm", "share_of_atoms": 0.625, "formation_energy_eV_per_atom": -2.205, "structure_is_from": "the Materials Project"}, {"formula": "CaBr2", "space_group": "R-3m", "share_of_atoms": 0.375, "formation_energy_eV_per_atom": -2.298, "structure_is_from": "Alexandria"}], "energy_above_that_mixture_meV_per_atom": 50}, "notes_on_the_results": {"notes": ["Through its 7 Br, Ca shares edges with 6 Ca, and a corner with 1 Ca. That count leaves out K.", "The CaBr₂ in the mixture lies 7 meV per atom below a measured form, which is in space group Pnnm (COD 4031227).", "No moments survive from a start with parallel spins.", "The band gap is direct, at Γ. The valence bands are as high at a point near k = (0, 0.25, 0), to within 0.01 eV. Here k is in the reciprocal axes of the conventional cell."], "on_the_method": {"known_error": "On compounds with a large volume per atom in our tests, it missed measured formation enthalpies by 0.06 eV per atom and volumes by 1.7% on average. Its competing phases and elements may have used any of our builds. Put on one zero, their energies agreed within 0.13 meV per atom in nine of ten, but about one magnetic run in fifty ended in another state."}}, "run_times": {"relaxation_and_ground_state": ["The learned potential PET-MAD, first guess at the structure, which DFT may not use (8 atoms): 9 s on 4 vCPUs (AMD EPYC).", "r²SCAN+rVV10 single point, 2 runs (8 atoms): 14 s (160 k-points) and 16 s (45 k-points, spin-polarised) on 4 vCPUs (Intel Xeon).", "r²SCAN+rVV10 relaxation (8 atoms, 45 k-points, 7 steps): 17 s on 4 vCPUs (Intel Xeon).", "r²SCAN+rVV10 single point with band energies, 2 runs (8 atoms, 48 k-points): 9 s (bands at 17 k-points) and 19 s (bands at 63 k-points) on 4 vCPUs (Intel Xeon).", "Together these used 5.6 vCPU-minutes."]}}